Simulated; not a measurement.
{"reaction": "RuI3 + NH3 → RuI2(NH2) + HI", "what": "Exchange of I in ruthenium triiodide with NH3, in the gas", "ligands": {"NH2": "amido"}, "about": "Each species is calculated as one uncharged molecule in vacuum, in its lowest form found, whatever its form in a real solid, liquid or vapour. Molecules are chosen to fill series, and some have never been made.", "series": ["Exchange of I in MI3 with NH3, in the gas", "Exchange of X in RuX3 with NH3, in the gas", "Exchange of I in RuI3 with a co-reactant, in the gas"], "method": {"program": "The DFT code, in Gaussian basis sets, with all electrons and scalar relativity (X2C).", "structures": "Shapes, conformers and spins were searched with the learned potential OrbMol-v2. The lowest few of each spin were then relaxed in PBE0-D3(BJ), which also gave the harmonic vibrations. That used x2c-TZVPPall on C and H, and the energies' basis on other atoms.", "energies": "Single points on those structures, each with a search for lower electronic states, in x2c-TZVPPall (quadruple zeta from K on) with added diffuse functions, and with no counterpoise correction. Open shells are unrestricted, and so is a singlet where that lowers it. Each species has the spin that is lowest in ωB97M-V, which is the main method. ωB97M(2) is a double hybrid. Its second-order term can fail badly for a partly filled d shell, above all in the first row.", "CCSD(T)": "On restricted Hartree–Fock orbitals, in x2c-TZVPPall, plus MP2's change on going to x2c-QZVPPall with added diffuse functions. Hf to Hg instead have cc-pwCVTZ-PP and cc-pwCVQZ-PP, with core potentials. The valence is correlated, with any shells just under it, and the rest is frozen. It isn't extrapolated to a complete basis. Where CCSD(T)'s reference wasn't Hartree–Fock's lowest determinant, both runs of MP2 kept that reference, by maximum overlap. ", "thermal_terms": "An ideal gas at 1 bar, of rigid rotors with PBE0-D3(BJ)'s unscaled harmonic vibrations. The entropy of modes under about 100 cm⁻¹ is damped by Grimme's formula. Only one conformer counts, so entropies and free energies of floppy molecules are rough. All the methods share these terms, and the spin–orbit shift.", "charges_and_bond_orders": "Intrinsic charges and spin populations come from the DFT code's own form of intrinsic atomic orbitals, and bond orders are Wiberg–Mayer indices in similar orbitals.", "spin_orbit_coupling": "Its shift is that of self-consistent two-component PBE0, in a triple-zeta basis with spin–orbit core potentials on heavy atoms. A light degenerate radical has its first-order lowering instead, and a free F, Cl or Br atom has its hydride's shift plus that lowering (an atom's from the DFT code's built-in PBE atom)."}, "check_against_measurements": "This reaction counts as unchecked, as the check had too few cases like it. On 30 measured exchange enthalpies (nearly all the mean, per ligand, of replacing all of a centre's halides, methyls or hydrides with HF or water), ωB97M-V is off by a mean of 5 kJ/mol (11%), and passes the marks that were set beforehand.", "check_of_the_search": "Of 139 random reactions that were searched again, with 2.5 times the effort and other random starts, 0 of 263 species and 2 of 32 saddles came out over 4 kJ/mol lower. The largest fall in a barrier was 41 kJ/mol (13%). The reaction enthalpies moved by a mean of 0.1 kJ/mol (0.04%). That leaves out 1 whose repeat hadn't ended.", "doubts": ["Some of these results are doubtful; see the notes after them."], "products_less_reactants": {"enthalpy_at_298_K_kJ_per_mol": {"ωB97M-V": 67.6, "PBE0-D3(BJ)": 85.1, "r²SCAN-D4": 94.0, "ωB97M(2)": 76.0, "CCSD(T)": 81.2}, "agreement": "The 5 values agree on its sign. They span 26 kJ/mol, or 39% of ωB97M-V's.", "its_parts_kJ_per_mol": {"ωB97M-V electronic energy": 76.7, "spin–orbit shift": 2.6, "PBE0-D3(BJ) zero-point energy": -9.8, "heating to 298 K": -1.9}, "PBE0-D3(BJ)_entropy_at_298_K_J_per_mol_K": -11, "ωB97M-V_Gibbs_energy_at_1_bar_kJ_per_mol": {"298 K": 71, "500 K": 72, "700 K": 71}, "D3(BJ)_dispersion's_part_of_PBE0's_value_kJ_per_mol": 3.3}, "barrier": {"path": "One step, in the reactant's spin, in which one molecule of the co-reactant binds to the centre, and passes a hydrogen to the leaving ligand's donor atom. No other mechanism was searched, and one may be faster. No saddle in the product's spin was searched, nor the crossing to it, so the real rate may be higher or lower by powers of ten. Any complex of the two reactants isn't calculated here. Where a Lewis acid meets a base such as NH3 or H2O, the barrier from their complex can be higher by 100 kJ/mol or more.", "search": "It's the lowest found in 16 tries with the learned potential OrbMol-v2, refined in PBE0-D3(BJ). It was followed downhill to both sides in PBE0-D3(BJ) too.", "check_against_measurements": "This kind of step is unchecked, as the check had no such case. A check on 9 measured activation energies (of β-hydride elimination from alkyls of B, Al and Ga, and of the decay of SiH4, Si2H6 and GeH4) missed its marks, as only 5 gave a saddle in PBE0. With ωB97M-V added for such saddles, 9 of the same cases give one, and ωB97M-V is off by a mean of 10 kJ/mol (6.3%), and most on Si2H6, whose saddle lies under its products. Its changes between like molecules are 83% off, and too few are clear for a verdict.", "notes": ["The saddle is a quartet, and leads to products of that spin or to their complex. Reaching the doublet product needs a change of spin, and a saddle in that spin may lie lower."], "from_the_separate_reactants_to_the_saddle_without_tunnelling": {"enthalpy_at_298_K_kJ_per_mol": {"ωB97M-V": 75.3, "PBE0-D3(BJ)": 76.5, "r²SCAN-D4": 79.7, "ωB97M(2)": 83.2, "CCSD(T)": 79.9}, "agreement": "The 5 values agree on its sign. They span 8 kJ/mol, or 10% of ωB97M-V's.", "its_parts_kJ_per_mol": {"ωB97M-V electronic energy": 84.6, "spin–orbit shift": 3.5, "PBE0-D3(BJ) zero-point energy": -10.1, "heating to 298 K": -2.7}, "PBE0-D3(BJ)_entropy_at_298_K_J_per_mol_K": -133, "ωB97M-V_Gibbs_energy_at_1_bar_kJ_per_mol": {"298 K": 115, "500 K": 143, "700 K": 169}, "D3(BJ)_dispersion's_part_of_PBE0's_value_kJ_per_mol": -11.9}, "saddle_in_PBE0-D3(BJ)": {"imaginary_wavenumber_cm⁻¹": 429, "breaking": [{"bond": "N–H", "length_Å": 2.058, "order": 0.08}, {"bond": "Ru–I", "length_Å": 2.864, "order": 0.33}], "forming": [{"bond": "I–H", "length_Å": 1.648, "order": 0.88}, {"bond": "Ru–N", "length_Å": 1.96, "order": 0.82}], "moving_hydrogen's_intrinsic_charge_e": 0.12, "centre's_intrinsic_charge_e": 0.73, "atoms_Å": "Ru 0.000 0.000 0.000; I 0.697 -0.904 -2.626; I 0.043 2.525 -0.507; I -1.809 -0.219 1.776; N 0.986 -1.617 0.503; H 1.537 -1.734 -1.477; H 1.441 -1.579 1.407; H 0.469 -2.491 0.461"}}, "rates": {"method": "Transition-state theory for this one path, with no tunnelling or recrossing, for a free precursor molecule in 100 Pa of the co-reactant. It's capped where the step or its reverse would outrun the collisions of hard spheres 5 Å across. Where the two bind by over about 90 kJ/mol, most of the precursor can be held as their complex, and reacts more slowly than this. No saddle in the product's spin was searched, nor the crossing to it, so the real rate may be higher or lower by powers of ten. It's the forward rate alone, in the high-pressure limit, so a small molecule at a reactor's pressure can be far slower, and a surface far faster. The rates aren't checked against measurements, and an error of 10 kJ/mol changes one 8-fold at 300 °C. The methods share their entropies, whose error can be tenfold too, and isn't in the spread.", "200 °C": {"log10_of_the_rate_per_s": {"ωB97M-V": -5.3, "PBE0-D3(BJ)": -5.5, "r²SCAN-D4": -5.8, "ωB97M(2)": -6.2, "CCSD(T)": -5.9}, "spread_across_methods_in_powers_of_ten": 0.9, "in_ωB97M-V": {"set_by": "the saddle", "ΔH_kJ_per_mol": 77, "log10_of_the_prefactor_of_exp(−ΔH/RT)_per_s": 3.2}}, "300 °C": {"log10_of_the_rate_per_s": {"ωB97M-V": -3.8, "PBE0-D3(BJ)": -3.9, "r²SCAN-D4": -4.2, "ωB97M(2)": -4.5, "CCSD(T)": -4.2}, "spread_across_methods_in_powers_of_ten": 0.7, "in_ωB97M-V": {"set_by": "the saddle", "ΔH_kJ_per_mol": 78, "log10_of_the_prefactor_of_exp(−ΔH/RT)_per_s": 3.3}}, "400 °C": {"log10_of_the_rate_per_s": {"ωB97M-V": -2.7, "PBE0-D3(BJ)": -2.8, "r²SCAN-D4": -3.1, "ωB97M(2)": -3.3, "CCSD(T)": -3.1}, "spread_across_methods_in_powers_of_ten": 0.6, "in_ωB97M-V": {"set_by": "the saddle", "ΔH_kJ_per_mol": 80, "log10_of_the_prefactor_of_exp(−ΔH/RT)_per_s": 3.5}}}, "species": [{"species": "RuI3", "name": "ruthenium triiodide", "formula": "I3Ru", "spin": "quartet", "⟨S²⟩_in_ωB97M-V": 3.79, "spins_tried": ["doublet", "quartet", "sextet"], "electronic_energies_of_other_low_spins_over_this_one_kJ_per_mol": {"sextet": {"ωB97M-V": 27.8, "PBE0-D3(BJ)": 16.5, "r²SCAN-D4": 16.8, "ωB97M(2)": 31.2}, "doublet": {"ωB97M-V": 33.6, "PBE0-D3(BJ)": 40.6, "r²SCAN-D4": 44.0, "ωB97M(2)": 28.8}}, "starts_relaxed": {"by the learned potential": 54, "by DFT, until clearly higher": 15}, "in_PBE0-D3(BJ)": {"bonds_to_the_centre": [{"ligand": "I", "count": 2, "distances_Å": {"Ru–I": 2.523}, "bond_order": 0.92, "relaxed_force_constant_N_per_m": 178, "ligand's_intrinsic_charge_e": -0.25}, {"ligand": "I", "count": 1, "distances_Å": {"Ru–I": 2.486}, "bond_order": 1.11, "relaxed_force_constant_N_per_m": 190, "ligand's_intrinsic_charge_e": -0.09}], "angles_degrees": {"I–Ru–I": [106, 148]}, "centre's_charge_e": {"intrinsic": 0.58, "Bader": 0.64}, "centre's_intrinsic_spin_population": 2.41, "dipole_moment_D": 0.17, "highest_filled_level_eV": -7.24, "orbital_gap_eV": 2.67, "zero_point_energy_kJ_per_mol": 5.0, "entropy_at_298_K_J_per_mol_K": 402, "strongest_harmonic_infrared_bands_[cm⁻¹,km/mol]": [[250, 17], [276, 58]], "atoms_Å": "Ru 0.000 0.000 0.000; I 1.325 -0.959 -1.921; I 0.081 2.470 -0.272; I -1.372 -0.426 2.074"}}, {"species": "NH3", "name": "ammonia", "formula": "H3N", "smiles": "N", "spin": "singlet"}, {"species": "RuI2(NH2)", "name": "amidodiiodoruthenium", "formula": "H2I2NRu", "spin": "doublet", "⟨S²⟩_in_ωB97M-V": 0.755, "spins_tried": ["doublet", "quartet", "sextet"], "electronic_energies_of_other_low_spins_over_this_one_kJ_per_mol": {"quartet": {"ωB97M-V": 23.0, "PBE0-D3(BJ)": 16.3, "r²SCAN-D4": 4.6, "ωB97M(2)": 27.2}}, "starts_relaxed": {"by the learned potential": 78, "by DFT, until clearly higher": 15}, "in_PBE0-D3(BJ)": {"bonds_to_the_centre": [{"ligand": "I", "count": 2, "distances_Å": {"Ru–I": 2.528}, "bond_order": 0.86, "relaxed_force_constant_N_per_m": 183, "ligand's_intrinsic_charge_e": -0.29}, {"ligand": "NH2", "count": 1, "distances_Å": {"Ru–N": 1.809}, "bond_order": 1.18, "relaxed_force_constant_N_per_m": 465, "ligand's_intrinsic_charge_e": -0.08}], "angles_degrees": {"I–Ru–I": [124], "I–Ru–N": [118]}, "centre's_charge_e": {"intrinsic": 0.66, "Bader": 0.82}, "centre's_intrinsic_spin_population": 1.07, "dipole_moment_D": 3.67, "highest_filled_level_eV": -6.38, "orbital_gap_eV": 3.02, "zero_point_energy_kJ_per_mol": 71.7, "entropy_at_298_K_J_per_mol_K": 376, "strongest_harmonic_infrared_bands_[cm⁻¹,km/mol]": [[281, 20], [576, 154], [765, 70], [3496, 70], [3607, 34]], "atoms_Å": "Ru 0.000 0.000 0.000; I -2.288 0.622 -0.877; I 0.837 0.558 2.320; N 1.111 -0.904 -1.105; H 1.764 -0.449 -1.734; H 1.144 -1.915 -1.158"}}, {"species": "HI", "name": "hydrogen iodide", "formula": "HI", "smiles": "I", "spin": "singlet"}], "notes_on_the_results": {"doubts": ["The DFT code warned of RuI3 in CCSD(T) (reference not lowest), so that method's value is less sure."]}, "run_times": ["search over shapes, conformers and spins, with the learned potential OrbMol-v2, 4 runs (2 to 6 atoms): 10 to 69 s each on 4 vCPUs (AMD EPYC).", "PBE0-D3(BJ) relaxations and vibrations, in the DFT code, 4 runs (2 to 6 atoms): 7 to 12,191 s each on 4 vCPUs (AMD EPYC).", "single points in four functionals, with PBE0's charges and bond orders, in the DFT code, 7 runs (2 to 6 atoms): 8 to 741 s each on 4 vCPUs (AMD EPYC).", "PBE0 single points without and with spin–orbit coupling, in the DFT code, 5 runs (2 to 8 atoms): 3 to 171 s each on 4 vCPUs (AMD EPYC).", "CCSD(T) in a triple-zeta basis, and MP2 in a quadruple-zeta one, in the DFT code, 3 runs (4 to 6 atoms): 1,181 to 2,287 s each on 16 vCPUs (AMD EPYC, Intel Xeon).", "CCSD(T) in a triple-zeta basis, and MP2 in a quadruple-zeta one, in the DFT code, 2 runs (2 to 4 atoms): 3 s each on 4 vCPUs (AMD EPYC).", "search for the saddle point, with the learned potential OrbMol-v2 (8 atoms): 75 s on 4 vCPUs (AMD EPYC).", "PBE0-D3(BJ) saddle search and vibrations, in the DFT code (8 atoms): 2,692 s on 8 vCPUs (AMD EPYC).", "single points in four functionals, with PBE0's charges and bond orders, in the DFT code (8 atoms): 341 s on 8 vCPUs (AMD EPYC).", "CCSD(T) in a triple-zeta basis, and MP2 in a quadruple-zeta one, in the DFT code, in which at least one calculation stopped for want of memory (8 atoms): 859 s on 16 vCPUs (AMD EPYC).", "CCSD(T) in a triple-zeta basis, and MP2 in a quadruple-zeta one, in the DFT code (8 atoms): 1,683 s on 32 vCPUs (AMD EPYC)."]}